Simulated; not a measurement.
{"formula": "CaIr3Ga2", "space_group": "P6/mmm", "property": "electric field gradients and quadrupole couplings", "method": {"name": "r²SCAN", "program": "dft", "known_error": "These runs use's own PAW data, which differ from the ground state's."}, "notes": ["The gradients are for atoms at rest. Vzz is the tensor's principal value of largest size. A coupling is the size of eQVzz/h, for the isotope's tabulated quadrupole moment Q (Stone, IAEA, INDC(NDS)-0833, 2021).", "Spin–orbit coupling is left out, which can move the gradients at and beside Ir. In our tests it moved some heavy elements' by next to nothing, and Bi's in Bi₂Se₃ by over half."], "caution": "Some of these results are doubtful; see the notes after them.", "structure": {"cell": {"a": 5.545, "c": 3.877}, "sites": [["Ca", "1a", 0, 0, 0], ["Ir", "3g", 0.5, 0, 0.5], ["Ga", "2c", "1/3", "2/3", 0]], "relaxed_in": "r²SCAN", "starting_structure": "a calculated one from the Alexandria database"}, "values": {"sites": {"Ca": {"Vzz_1e21_V_per_m2": 0.16, "asymmetry": 0.0, "isotope": "43Ca", "quadrupole_coupling_size_MHz": 0.161, "highest_NQR_line_MHz": 0.035}, "Ir": {"Vzz_1e21_V_per_m2": -16.3, "asymmetry": 0.33, "Vzz_axis": "at right angles to c", "isotope": "191Ir", "quadrupole_coupling_size_MHz": 322, "highest_NQR_line_MHz": 164}, "Ga": {"Vzz_1e21_V_per_m2": -9.77, "asymmetry": 0.0, "isotope": "69Ga", "quadrupole_coupling_size_MHz": 40.4, "highest_NQR_line_MHz": 20.2}}}, "ground_state": {"method": "r²SCAN", "program": "dft", "energy_above_hull_meV_per_atom": 34, "magnetic_order": "none"}, "notes_on_the_results": {"notes": ["By Löwdin's projections in the DFT code, Ir's d orbitals hold 8.12 electrons, and dxy + dx²−y² − (dxz + dyz)/2 − dz² is +0.35, with z along the axis of Vzz. These counts move charge from anions to cations, so they compare only between sites with like neighbours, and to about 0.03 electron. A positive imbalance makes Vzz more positive, but uneven p orbitals, which aren't counted, often outweigh it.", "The gradient at Ir is less sure than the known error says.", "At Ca and Ga, a coarser mesh of k-points may change the gradient by up to a quarter, or by 0.04 × 10²¹ V/m² where it is small.", "The remaining notes are on the crystal's structure and ground state.", "Spin–orbit coupling takes the ground state's density of states at the Fermi level from 0.60 to 0.73 per eV per atom."]}, "run_times": {"this_property": ["r²SCAN single point with electric field gradients (6 atoms, 4,725 k-points): 2.1 min on 4 vCPUs (Intel Xeon).", "r²SCAN single point with electric field gradients on a coarser k-mesh as a check (6 atoms, 2,304 k-points): 13 s on 4 vCPUs (Intel Xeon).", "r²SCAN single point (6 atoms, 1,053 k-points): 11 s on 4 vCPUs (AMD EPYC).", "Together these used 9.9 vCPU-minutes."]}}